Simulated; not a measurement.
{"formula": "Sr5Al2As6", "space_group": "Pbam", "property": "large polarons", "method": {"name": "r²SCAN+rVV10, by Fröhlich's model and Feynman's solution of it, from the band masses, the Born charges and the vibrations at Γ, with the response to a field in r²SCAN", "program": "dft", "known_error": "In our tests on six simple semiconductors and halides, the electrons' coupling lay within 20% of the value that follows from measurements in five (listed by Devreese, arXiv:cond-mat/0004497) and was half of it in CuCl (whose measured phonon we took from memory), and holes, edges of d or f bands and compounds of Pb, Bi or Po weren't tested."}, "notes": ["Spin–orbit coupling is left out. Where an edge is made of the levels of As, other than s levels, it can change that carrier's mass severalfold, and the other values change with the mass.", "Masses are in electron masses, at the polar phonons' energy from each band edge, and α is the Fröhlich coupling. The model leaves out short-range forces, which can trap a carrier whatever its α.", "Here k is in the reciprocal vectors of the cell that is given."], "caution": "Some of these results are doubtful; see the notes after them.", "structure": {"cell": {"a": 11.975, "b": 13.699, "c": 4.267}, "sites": [["Sr", "2a", 0, 0, 0], ["Sr", "4g", 0.0879, 0.2535, 0], ["Sr", "4g", 0.1747, 0.5118, 0], ["Al", "4h", 0.1741, 0.7094, 0.5], ["As", "4g", 0.1607, 0.8096, 0], ["As", "4h", 0.0097, 0.4085, 0.5], ["As", "4h", 0.1613, 0.1005, 0.5]], "relaxed_in": "r²SCAN+rVV10", "starting_structure": "a calculated one from the Alexandria database"}, "values": {"electron_frohlich_coupling": 0.732, "electron_polaron_binding_meV": 18, "electron_polaron_mass_m_e": 0.42, "hole_frohlich_coupling": 1.13, "hole_polaron_binding_meV": 27, "hole_polaron_mass_m_e": 0.8, "mean_longitudinal_polar_phonon_meV": 24}, "ground_state": {"method": "r²SCAN+rVV10", "program": "dft", "energy_above_hull_meV_per_atom": 19, "magnetic_order": "none"}, "notes_on_the_results": {"notes": ["ε∞ is 8.90 and ε₀ is 15.6, and 1/ε∞ − 1/ε₀, as a mean over directions, is 0.0482. The longitudinal polar modes that screen most lie between 16 and 38 meV.", "Electrons, at a point near k = (0, 0.45, 0): the conductivity mass is 0.36, and α uses ⟨√m⟩² = 0.39, over 2 bands. Summed over the polar modes, α is 0.73, and with a mean phonon of 24 meV the length √(ħ/2mω) is 20.1 Å. The polaron is bound by 17.8 meV, and its mass is 0.42. By direction and band, the masses run from about 0.21 to 0.99 or more, so one mass stands for them only roughly.", "Holes, at a point near k = (0, 0.43, 0): the conductivity mass is 0.58, and α uses ⟨√m⟩² = 0.91, over 2 bands. Summed over the polar modes, α is 1.13, and with a mean phonon of 24 meV the length √(ħ/2mω) is 13.2 Å. The polaron is bound by 27.4 meV, and its mass is 0.80. With the band's anisotropy, the coupling is taken to add to the polaron's mass as α = 1.73 would in a round band. By direction and band, the masses run from about 0.21 to 9.9 or more, so one mass stands for them only roughly.", "With so narrow a calculated gap, ε∞ and a light band's mass can be far off, and the polarons' values with them.", "The remaining notes are on the crystal's structure and ground state.", "In r²SCAN+rVV10, a gap as narrow as this crystal's is often half the real one, or less."]}, "run_times": {"this_property": ["r²SCAN+rVV10 finite-difference Γ-point phonons with their ground state (26 atoms, 56 k-points): 11 min on 16 vCPUs (Intel Xeon).", "r²SCAN DFPT permittivity and Born charges with their ground state (26 atoms, 56 k-points, further k-points of its own for the field's response): 6.4 min on 16 vCPUs (Intel Xeon).", "r²SCAN+rVV10 single point with band energies, 4 runs (26 atoms, 40 k-points): from 7 s (bands at 1 k-point) to 75 s (bands at 99 k-points) on 16 vCPUs, summing to 2.1 min.", "Together these used 5.1 vCPU-hours."]}}